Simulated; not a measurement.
{"formula": "CaCuO2", "space_group": "Cmmm", "property": "electronic permittivity and Born charges", "method": {"name": "HSE06 perturbation theory, with the ions held, on the structure from r²SCAN, in its magnetic order", "program": "dft", "known_error": "In our tests of HSE06 on 15 magnetic insulators, beside four in which it gave no value or didn't finish, the electronic permittivity was typically 6% from the measured one, and no crystal's mean error was much over 10%, except in two compounds of Eu, whose values were 20 and 51% too high."}, "notes": ["HSE06, or a U, can also open a gap in a crystal that is really a metal, and an insulator's response then doesn't apply to it.", "The indices and the reflectance, at normal incidence, hold well below the gap and above the vibrations, and the polarisability is by Clausius and Mossotti's relation. A single permittivity is a mean over directions, and the single index and the reflectance follow from the mean electronic permittivity. The principal indices are listed lowest first, and the birefringence is their spread.", "Tensors have x along a and y in the plane of a and b, and a Born tensor is that of the atom at its site's listed position, with a row for each direction of the field. An element's sites are numbered in the structure's order.", "The structure's stability wasn't tested in HSE06.", "The remaining notes are on the crystal's structure and ground state.", "Without a U, r²SCAN can turn an insulating oxide or halide with moments into a metal.", "r²SCAN can give a metal moments that are too large, or that the real one lacks, and can choose the wrong order."], "caution": "Some of these results are doubtful; see the notes after them.", "values": {"electronic_permittivity": 5.5, "refractive_index": 2.35, "principal_refractive_indices": [2.054, 2.384, 2.569], "birefringence": 0.514, "reflectance_below_the_gap": 0.162, "electronic_polarisability_Å3_per_formula_unit": 6.88, "electronic_permittivity_tensor": [[6.6, 0, 0], [0, 4.22, 0], [0, 0, 5.69]], "born_charges_e": [{"site": "Ca", "mean": 2.39, "tensor": [[2.37, -0.06, 0], [-0.38, 2.59, 0], [0, 0, 2.22]]}, {"site": "Cu1", "mean": 2.32, "tensor": [[2.64, 0, 0], [0, 2.35, 0], [0, 0, 1.98]]}, {"site": "Cu2", "mean": 1.97, "tensor": [[1.77, 0, 0], [0, 1.13, 0], [0, 0, 3.03]]}, {"site": "O1", "mean": -2.3, "tensor": [[-2.42, 0, 0], [0, -1.73, 0], [0, 0, -2.74]]}, {"site": "O2", "mean": -2.24, "tensor": [[-2.15, 0, 0], [0, -2.6, 0], [0, 0, -1.98]]}]}, "structure": {"cell": {"a": 6.677, "b": 9.257, "c": 3.106}, "sites": [["Ca", "4e", 0.25, 0.25, 0], ["Cu", "2c", 0.5, 0, 0.5], ["Cu", "2d", 0, 0, 0.5], ["O", "4g", 0.1856, 0, 0], ["O", "4j", 0, 0.2992, 0.5]], "relaxed_in": "r²SCAN", "starting_structure": "a calculated one from the Materials Project"}, "ground_state": {"method": "r²SCAN", "program": "dft", "energy_above_hull_meV_per_atom": 102, "magnetic_order": "antiferromagnetic"}, "notes_on_the_results": {"notes": ["Those differ slightly, which adds to the error of any difference between the runs, and can by itself fail a check.", "The field's first k-mesh was too coarse, so HSE06's response is from a finer one.", "The crystal has no gap in r²SCAN, and a separate run found one of 0.93 eV in HSE06.", "Where the gap without exact exchange is narrow or closed, as it is here, HSE06's electronic permittivity can be far off.", "The remaining notes are on the crystal's structure and ground state.", "Another structure of this formula, one from the Materials Project in space group P4/mmm, lies 94 meV per atom below the crystal."]}, "run_times": {"this_property": ["HSE06 single point (16 atoms, 48 k-points, spin-polarised): 33 s on 16 vCPUs (Intel Xeon).", "HSE06 DFPT permittivity and Born charges with their ground state (16 atoms, 48 k-points, spin-polarised): 24 min on 32 vCPUs (Intel Xeon).", "PBEsol+U single point, 4 runs (16 atoms, spin-polarised): from 8 s (24 k-points, light settings) to 13 s (48 k-points) on 4 vCPUs (Intel Xeon), summing to 42 s.", "PBEsol+U single point (16 atoms, 468 k-points, spin-polarised): 15 s on 16 vCPUs (Intel Xeon).", "PBEsol+U search for the lowest filling of the orbitals, 2 runs (16 atoms, 20 k-points, spin-polarised, light settings): 13 s to 1.7 min each on 4 vCPUs (Intel Xeon).", "PBEsol+U single point with band energies, 4 runs (16 atoms, 468 k-points, spin-polarised): from 14 s (bands at 14 k-points) to 58 s (bands at 647 k-points) on 16 vCPUs (Intel Xeon), summing to 2.0 min.", "HSE06 DFPT permittivity and Born charges with their ground state (16 atoms, 162 k-points, further k-points of its own for the field's response, spin-polarised): 15 min on 32 vCPUs (Intel Xeon).", "Together these used 21 vCPU-hours."]}}